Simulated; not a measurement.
{"what": "Modifying a surface, as before an etch: added HCl, on 4H-SiC(0001), with one H on each top Si atom", "coverage": "3 HCl molecules in the cell, which is 3.1 per nm², or 1/4 for each (1×1) cell of the unreconstructed face", "series": "The coverage changes, through 1, 2, 3, 4 and 6 in the cell.", "method": "Plane-wave PAW DFT in our DFT code, with a smooth cutoff centred on 570 eV, a Γ-centred 3×3 mesh, a dipole correction, and Gaussian smearing of 0.02 eV, extrapolated to zero. Slabs and gases were relaxed in r²SCAN+rVV10. RPBE, rev-vdW-DF2 and HSE06 are single points on the r²SCAN+rVV10 structures and lattice, and of those only rev-vdW-DF2 has dispersion. The cell keeps the untreated lattice, so a modified layer can be strained. Energies have no zero-point, thermal or spin–orbit terms, and none is a barrier. Each slab's energy had a search for lower electronic states, spin-polarised ones included (a lighter one in HSE06). Each gas is the lowest of a few shapes, in each functional's own lowest spin, which needn't be the measured ground state.", "starting_surface": "C₄₈H₂₄Si₄₈, over 98.3 Å². The slab was cut from the bulk crystal, with 4 bilayers and an H-capped back. The lowest bilayer and its H are held. It ends on a hexagonally stacked bilayer, which is one of this polytype's two sorts of terrace.", "search": "Basin hopping with short anneals, on the learned potentials PET-MAD-XS and PET-MAD-S (1.6), which have no spin, tried 7,719 structures, with the added atoms on the surface, in its bonds and beneath it. From the lowest, 200 more were tried on another learned potential. In at least one round the lowest there didn't count, as part of its layer had come off or stood too high. The lowest structures at a neighbouring coverage (after a further search) and with other added elements were also tried here, first on a learned potential. The structure shown was missed by this coverage's own search, and made from the lowest with another element in the added one's place. The surface's own atoms could move, but none was added or lost. A structure didn't count if a molecule had come off (but for a hydride that hydrogen bonds hold), if two like added atoms had bonded, if one lay among the held atoms, or if it stood over 6 Å above the starting top. DFT calculated 21 of them and relaxed 21, with PET-MAD-S choosing the optimiser's steps. The lowest in this cell needn't be the real surface's form, nor one that it can reach.", "known_errors": "This kind's check against measurements passed for structures, and missed for energies and levels. In r²SCAN+rVV10, 25 bond lengths of adatoms on metals, Si and Ge were off by a mean 1.3% (0.03 Å), and the commonest site was right in all 30 layers, though for I on Ni(100) the lowest structure was a rebuilt one, and not the measured overlayer. It overbound H, O, Cl and I on metals by a mean 12% of the bond to the free atom (0.41 eV in 14 cases, against a mark of 8%), and by 28% in the four with a halogen. On those 14, rev-vdW-DF2 erred by 12% and RPBE by 5%. They take the lowest calculated coverage, which can be below the measured one. In r²SCAN+rVV10, eight changes of a work function, ionisation energy or electron affinity were off by a mean 38% (0.51 eV, against a mark of 25%), and 11 of 12 measured signs were right. The largest error was 87% (2.6 eV), for O on diamond, where the search found a rebuilt layer that the real surface needn't have. No binding energy was checked on a semiconductor. Against nine measured enthalpies of reactions among main-group gases, the bare electronic energies were off by a mean 2% (0.16 eV) in r²SCAN+rVV10, 8% in RPBE, 5% in rev-vdW-DF2 and 2% in HSE06. Against four of tungsten's fluorides, which also lack spin–orbit coupling, r²SCAN+rVV10 overbound by a mean 7% (0.9 eV). Removal energies haven't been checked against measurements, and aren't etch rates. They can jump by several eV between coverages, with how well the hole heals. Of about 1,600 whose remaining atoms another calculation also reached, a fifth were over 10% lower with the rest in its lowest known form. RPBE's removal energies can be far below the others'. In one test each on Si, TiN and HfO₂, relaxing the slabs in RPBE at its own volume raised them by 1, 5 and 19% (up to 0.65 eV), which closed under a fifth of that difference. A second search, twice as hard and from another seed, ended over 0.05 eV a cell above or below the first in 3 of 78 plain overlayers, and in 33 of 76 rebuilt layers. Those 33 differed by a median 3% of the mean reaction energy (0.04 eV), and four by over 10%. On the same structures and one k-point, VASP differed from our DFT code by a mean 0.7% in both 173 reaction energies (0.01 eV) and 100 removal energies (0.03 eV). Lower structures can still have been missed. A rebuilt layer's shift of levels depends on the structure that its search ended in, which all the methods share. In 76 such layers a second search moved it by a mean 22% (0.24 eV) in r²SCAN+rVV10, and by up to 2 eV, with a change of sign. It moved 78 plain overlayers' shifts by a mean 4%, and seven of those by 0.05 to 0.5 eV.", "lowest_structure_in_r²SCAN+rVV10": "Back bonds broken in the cell: 5. Added atoms that lie beneath a neighbour: 0. Atoms other than H, N, O, S and halogens that lie over 1.2 Å from the starting places that they best match: 1 C (up to 4.0 Å; 1 lifted by over 1.5 Å, and at most 3.9) and 1 Si (up to 2.4 Å). Still whole: 0 of the 3 HCl. New bonds among the surface's own atoms: 2 Si–Si.", "reaction_energies_eV (negative is downhill)": [{"reaction": "HCl(g) → HCl(surface, split or whole)", "mean_from_the_starting_surface": {"r²SCAN+rVV10": -0.64, "RPBE": -0.16, "rev-vdW-DF2": -0.56, "HSE06": -0.4}, "methods_on_its_sign": "they agree", "mean_from_2_to_3_in_the_cell": {"r²SCAN+rVV10": -0.72, "RPBE": -0.25, "rev-vdW-DF2": -0.65, "HSE06": -0.49}}], "taking_off_an_atom": {"about": "The energy to take one atom of the surface into the gas, alone or with ligands from within 5 Å. PET-MAD-S ranked up to 12 unlike atoms that have enough within that reach, mostly with only their own and the nearest others, and DFT relaxed what the easiest of those left behind. That had no further search, so each value is an upper bound on its reaction's energy in this cell. A lone atom was taken from a modified site. Bonds and moves are net changes, since a like atom can drop into the hole. Only these products were tried.", "from_this_surface": [{"leaves_as": "SiCl(g)", "its_unpaired_electrons_in_r²SCAN+rVV10": 1, "energy_eV": {"r²SCAN+rVV10": 7.86, "RPBE": 6.36, "rev-vdW-DF2": 7.48, "HSE06": 7.49}, "methods_on_the_sign": "they agree", "bonds_cut": {"C–Si": 2, "Si–Si": 1, "Si–H": 1, "Si–Cl": 1}, "net_bonds_gained_by_the_rest": {"Si–H": 1}, "its_ligands": "It had none of its 1 ligand, and took 1 from other atoms.", "atoms_tried": 7, "largest_move_of_the_rest_Å": 1.57, "with_the_rest_in_its_lowest_known_form": {"about": "Another calculation reached a lower structure of the remaining atoms, by taking SiHCl₂ off the surface with added HCl (4 in the cell). Getting there from this one may take several hops, which weren't calculated.", "energy_eV": {"r²SCAN+rVV10": 5.52, "RPBE": 4.65, "rev-vdW-DF2": 5.39, "HSE06": 5.21}}}], "from_the_starting_surface": [{"leaves_as": "SiH(g)", "its_unpaired_electrons_in_r²SCAN+rVV10": 1, "energy_eV": {"r²SCAN+rVV10": 8.94, "RPBE": 7.86, "rev-vdW-DF2": 8.6, "HSE06": 8.72}, "methods_on_the_sign": "they agree", "bonds_cut": {"C–Si": 3, "Si–H": 2}, "net_bonds_gained_by_the_rest": {"C–H": 1}, "its_ligands": "It had 1 of its 1 ligand, but by the net change it left 1 of those behind, and took 1 from other atoms.", "atoms_tried": 1, "largest_move_of_the_rest_Å": 1.93}]}, "the_modified_layer": {"about": "All in r²SCAN+rVV10, as means over each group. For the surface's own atoms, two numbers are the values before and after the modification. Bonds are judged by distance. A back bond joins two of the starting surface's atoms, other than H and terminal groups, and counts as broken once it's 25% longer or another atom has gone into it. ICOHP (more negative for a stronger covalent bond, and not a bond energy) and the bond order ICOBI come from our DFT code's own, still provisional projection, and compare only between bonds of the same elements. Bader's charges are left out where their basins are in doubt. Löwdin's depend on the projection, and show only trends. The starting surface already has atoms like the added ones, so which count as added, here and in the structure, goes only by matching their places, and differs from the net change. That also counts any contact that has only slipped across our limit for a bond, with hardly a move.", "added_atoms": [{"atoms": "3 Cl, bonded to 1 Si", "height_over_those_Å": 2.08, "Bader_charge_e": -0.78, "Löwdin_charge_e": -0.25, "Cl–Si": {"length_Å": 2.083, "ICOHP_eV": -7.15, "ICOBI": 0.83}}, {"atoms": "2 H, bonded to 1 C", "height_over_those_Å": 0.41, "Bader_charge_e": 0.03, "Löwdin_charge_e": 0.22, "H–C": {"length_Å": 1.092, "ICOHP_eV": -8.13, "ICOBI": 0.93}}, {"atoms": "1 H, bonded to 1 Si", "height_over_those_Å": 1.5, "Bader_charge_e": -0.71, "Löwdin_charge_e": -0.15, "H–Si": {"length_Å": 1.496, "ICOHP_eV": -6.26, "ICOBI": 0.81}}], "net_change_in_the_count_of_H_atoms, by_their_bonds_to_atoms_other_than_H": {"H on C": 5, "H on Si": -2}, "lowest_and_highest_added_atom_over_the_starting_top_Å": [-2.57, 2.25], "mean_distance_to_the_nearest_like_added_atom_Å": {"H": 2.81, "Cl": 6.12}, "the_surface's_atoms": [{"atoms": "1 lifted C, bonded to 2 H of the added atoms", "rise_Å": 3.94, "Bader_charge_e": [-2.89, -0.75], "change_of_Löwdin_charge_e": 0.29, "back_bonds_an_atom": {"before": 4.0, "kept": 1.0, "broken": 3.0}, "kept_back_bonds": {"to": "Si", "length_Å": [1.879, 1.871], "ICOHP_eV": [-7.02, -7.34], "ICOBI": [0.842, 0.954]}}, {"atoms": "3 Si, bonded to 1 Cl of the added atoms", "rise_Å": -0.02, "Bader_charge_e": [2.87, 2.94], "change_of_Löwdin_charge_e": 0.17, "back_bonds_an_atom": {"before": 3.0, "kept": 3.0}, "kept_back_bonds": {"to": "C", "length_Å": [1.879, 1.858], "ICOHP_eV": [-7.02, -7.31], "ICOBI": [0.842, 0.834]}}, {"atoms": "1 Si, bonded to 1 H of the added atoms", "rise_Å": -0.07, "Bader_charge_e": [2.88, 2.86], "change_of_Löwdin_charge_e": -0.12, "back_bonds_an_atom": {"before": 4.0, "kept": 3.0, "broken": 1.0}, "kept_back_bonds": {"to": "C", "length_Å": [1.885, 1.869], "ICOHP_eV": [-7.13, -7.22], "ICOBI": [0.825, 0.855]}}], "broken_back_bonds_in_the_cell": 5}, "levels_eV": {"about": "The edges are the highest filled and lowest empty levels on the mesh, from the vacuum over the top face. The whole slab's are often states of its untreated back, so the upper half's take only levels with a third or more of their weight above about the starting slab's middle, and can jump by 1 eV or more as a level crosses that share. They are a thin slab's, which may be surface states, and aren't the bulk's ionisation energy or electron affinity.", "edges": {"r²SCAN+rVV10": {"before": {"whole_slab": [-6.13, -3.29], "upper_half": [-6.39, -3.29]}, "after": {"whole_slab": [-6.15, -3.46], "upper_half": [-6.15, -3.46]}}, "HSE06": {"before": {"whole_slab": [-6.5, -3.08], "upper_half": [-6.76, -3.08]}, "after": {"whole_slab": [-6.55, -3.3], "upper_half": [-6.55, -3.3]}}}, "rise_of_the_vacuum_level_over_the_held_atoms'_potential": {"r²SCAN+rVV10": 0.08, "RPBE": 0.07, "rev-vdW-DF2": 0.07, "HSE06": 0.13}}, "other_structures": {"others_that_r²SCAN+rVV10_relaxed_to_within_0.01_to_0.2_eV_a_cell": 0, "some_with_other_sites_or_bonds (which needn't be the next lowest)": [{"r²SCAN+rVV10_energy_above_this_one_eV_a_cell": 0.3, "added_atoms": "3 Cl bonded to 1 Si; 2 H bonded to 1 Si; 1 H bonded to 1 C. Broken bonds of the surface's own: 3."}, {"r²SCAN+rVV10_energy_above_this_one_eV_a_cell": 0.31, "added_atoms": "3 Cl bonded to 1 Si; 2 H bonded to 1 C; 1 H bonded to 1 Si. Broken bonds of the surface's own: 3."}]}, "structure": {"about": "Relaxed in r²SCAN+rVV10, in Cartesian Å, and without its 60 deepest atoms.", "cell": [[10.652, 0.0, 0.0], [-5.326, 9.225, 0.0], [0.0, 0.0, 30.0]], "added": ["H -1.07 3.73 15.01", "H -1.05 5.50 15.01", "Cl 8.01 1.55 13.33", "Cl -2.64 7.67 13.33", "Cl 2.69 4.61 13.33", "H -0.90 4.61 10.19"], "others": ["H 0.47 4.60 14.89", "C -0.57 4.61 14.59", "H 0.63 7.25 12.82", "H 0.63 1.98 12.82", "H 2.83 7.69 12.75", "H 2.83 1.54 12.75", "H 5.32 3.07 12.75", "H 5.27 0.15 12.75", "H 5.27 9.07 12.75", "H 5.32 6.15 12.75", "Si -0.80 4.61 12.74", "H -2.26 4.61 12.51", "Si 0.16 2.78 11.64", "Si 0.16 6.45 11.64", "Si 2.71 1.55 11.28", "Si 2.71 7.68 11.28", "Si 5.32 9.18 11.28", "Si 5.32 0.05 11.28", "Si 5.32 3.07 11.27", "Si 5.32 6.15 11.27", "Si -2.66 7.73 11.25", "Si 8.00 1.50 11.25", "Si 2.67 4.61 11.24", "H 7.65 3.80 11.04", "H -3.00 5.42 11.04", "C 1.78 3.08 10.69", "C 1.78 6.15 10.69", "C -0.88 7.71 10.68", "C 9.77 1.51 10.68", "C 1.78 0.03 10.67", "C 1.78 9.20 10.67", "C 4.44 4.61 10.65", "C 7.08 2.97 10.63", "C -3.58 6.25 10.63", "C 4.45 1.56 10.61", "C 4.45 7.67 10.61", "Si 1.76 3.08 8.79", "Si 1.76 6.15 8.79", "Si -0.88 7.68 8.79", "Si -0.88 1.54 8.79", "Si 1.78 0.01 8.77", "Si 1.78 9.22 8.77", "Si 4.44 4.61 8.76", "Si 7.10 3.06 8.75", "Si -3.55 6.16 8.75", "Si 4.44 1.54 8.74", "Si 4.44 7.68 8.74", "Si -0.90 4.61 8.69", "C 2.66 4.61 8.15", "C 0.00 3.07 8.13", "C 0.00 6.16 8.13", "C 0.00 0.01 8.13", "C 0.00 9.22 8.13", "C 2.66 1.55 8.13", "C 2.66 7.68 8.13", "C 7.98 4.61 8.13", "C -2.65 7.70 8.13", "C 8.00 1.53 8.13", "C 5.33 3.08 8.11", "C 5.33 6.15 8.11"]}, "run_times": ["r²SCAN+rVV10 relaxation of the starting surface in our DFT code, with other functionals' single points (120 atoms): 1,669 s on 16 vCPUs (Intel Xeon).", "r²SCAN+rVV10 relaxations of a gas in our DFT code, with other functionals' single points, 3 runs (2 atoms): 291 to 682 s each on 8 vCPUs (AMD EPYC).", "relaxations with the treatment undone, on the learned potential PET-MAD-S (1.6): 22 s on 16 vCPUs (Intel Xeon Platinum 8488C).", "r²SCAN+rVV10 relaxations of the surfaces that products leave behind, in our DFT code, with other functionals' single points, 4 runs (118 to 124 atoms): 731 to 1,607 s each on 16 vCPUs (AMD EPYC, Intel Xeon).", "HSE06 single points in our DFT code, from r²SCAN+rVV10's states (120 atoms): 1,717 s on 32 vCPUs (Intel Xeon).", "HSE06 single points in our DFT code, from r²SCAN+rVV10's states, 3 runs (118 to 126 atoms): 40 to 80 s each on one H100.", "basin hopping on the learned potentials PET-MAD-XS and PET-MAD-S (1.6), 4 runs (126 atoms): 1,595 to 2,609 s each on 16 vCPUs (AMD EPYC, Intel Xeon).", "random changes to structures, with no calculation: 7 s on 4 vCPUs (Intel Xeon).", "relaxations with a learned potential, and not DFT, 3 runs (126 atoms): 1 to 25 s each on one shared H100.", "r²SCAN+rVV10 relaxations of a coverage's candidates in our DFT code, with other functionals' single points, 2 runs (126 atoms): 678 to 2,889 s each on 16 vCPUs (AMD EPYC, Intel Xeon)."]}